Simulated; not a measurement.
{"formula": "K2CuH3", "space_group": "Cmce", "property": "orbital make-up of the electronic states", "method": {"name": "r²SCAN, with Löwdin's projections of the states", "program": "our DFT code", "known_error": "In our tests on 61 crystals, our DFT code and VASP agreed within 0.05 eV on a centre and 1 point on a share nine times in ten, but another choice of orbitals often changes a share by 10 to 60% of itself, and typically moves a centre by 0.1 eV, or by 0.3 for an early metal's d and 0.7 for a metal's p."}, "notes": ["Our DFT code projects the states on free atoms' orbitals, made orthogonal by Löwdin's method, and our own script averages over energy, so counts and shares are approximate.", "A shell's centre is the mean energy of the middle 80% of its filled states, over all its element's atoms, and its marks are the means around their 10% and 90% points. Its count includes its share of the bonds, so a formally empty shell has one too.", "Energies are from the valence-band top, and states are counted down to −12 eV, or −17 for K 3p. A shell may have gaps between its marks, so its centre is a mean and needn't be a level. Weight in a distant band can pull a mark far out, and the centre too.", "The shares of the highest filled and the lowest empty state are means over any states that are degenerate with them. Those within 0.3 eV can differ, since a flatter band nearby can outweigh that state.", "The remaining notes are on the crystal's structure and ground state.", "The gap in r²SCAN is typically 20 to 30% too narrow, by our tests."], "caution": "Some of these results are doubtful; see the notes after them.", "structure": {"cell": {"a": 5.538, "b": 11.252, "c": 12.885}, "sites": [["K", "8f", 0, 0.056, 0.1516], ["K", "8f", 0, 0.1514, 0.5767], ["Cu", "8f", 0, 0.241, 0.3291], ["H", "8e", 0.25, 0.2619, 0.25], ["H", "8f", 0, 0.0994, 0.3649], ["H", "8f", 0, 0.1653, 0.9269]], "relaxed_in": "r²SCAN", "starting_structure": "a calculated one from the Alexandria database"}, "values": {"filled_shells": {"K 3p": {"electrons_per_atom": 6.0, "centre_eV": -14.27, "lower_mark_eV": -14.5, "upper_mark_eV": -14.0}, "Cu 3d": {"electrons_per_atom": 9.8, "centre_eV": -1.41, "lower_mark_eV": -3.3, "upper_mark_eV": -0.4}, "H 1s": {"electrons_per_atom": 1.5, "centre_eV": -3.01, "lower_mark_eV": -5.1, "upper_mark_eV": -0.3}}, "shares_within_0.3_eV_of_the_valence_band_top_percent": {"Cu 3d": 55, "H 1s": 36, "the rest": 9}, "shares_within_0.3_eV_of_the_conduction_band_bottom_percent": {"H 1s": 4, "Cu 3d": 1, "the rest": 95}, "shares_of_the_highest_filled_state_percent": {"Cu 3d": 55, "H 1s": 37, "the rest": 8}, "shares_of_the_lowest_empty_state_percent": {"H 1s": 1, "Cu 3d": 1, "the rest": 99}}, "ground_state": {"method": "r²SCAN", "program": "our DFT code", "energy_above_hull_meV_per_atom": 5, "magnetic_order": "none"}, "notes_on_the_results": {"notes": ["The highest energy at which K 3p holds most of the states is −14.00 eV, and the next band begins 7.95 eV above that.", "The rest of the states lies in shells that aren't named, such as most elements' outer s, or in no orbital, as between the atoms. At the conduction-band bottom it is so large that the named shells are a poor description. Most metals' empty p shells aren't projected on, so their neighbours' counts and shares take in part of that weight."]}, "run_times": {"this_property": ["Our DFT code, r²SCAN single point with density of states (24 atoms, 75 k-points, 605-point k-mesh for the density of states): 42 s on 16 vCPUs (Intel Xeon)."]}}